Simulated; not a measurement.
{"formula": "SrBi6O4(PO4)4", "space_group": "P-1", "property": "band gap", "method": {"name": "HSE06, without phonons or spin–orbit coupling, but for the values that name the coupling", "program": "dft", "known_error": "In our tests on 56 compounds of Tl, Pb or Bi, HSE06 without spin–orbit coupling missed the measured gap by 0.5 eV on average, and was usually too wide."}, "notes": ["HSE06's band edges were sought on its k-mesh, at points where the ground state's bands lie at or near their edges, and where its own levels pointed to a narrower gap. So a place that symmetry doesn't fix is usually taken from those bands, and is only rough.", "The change that spin–orbit coupling makes to the gap is from HSE06 made self-consistent with it.", "In our tests on 16 gaps under 4 eV, HSE06 with the coupling was 0.2 eV narrower than measured on average, and it can be 1 eV narrower in an ionic crystal.", "Coordinates of k are in the reciprocal axes of the conventional cell."], "structure": {"cell": {"a": 6.979, "b": 7.625, "c": 9.215, "alpha": 107.25, "beta": 93.22, "gamma": 112.18}, "sites": [["Sr", "1a", 0, 0, 0], ["Bi", "2i", 0.1941, 0.6954, 0.6731], ["Bi", "2i", 0.3322, 0.1262, 0.5102], ["Bi", "2i", 0.4352, 0.7892, 0.0837], ["P", "2i", 0.0475, 0.2684, 0.7581], ["P", "2i", 0.3456, 0.3982, 0.2576], ["O", "2i", 0.0477, 0.7891, 0.4142], ["O", "2i", 0.1228, 0.8269, 0.1556], ["O", "2i", 0.1288, 0.261, 0.2782], ["O", "2i", 0.1493, 0.5005, 0.8333], ["O", "2i", 0.2123, 0.1779, 0.76], ["O", "2i", 0.3226, 0.9057, 0.9011], ["O", "2i", 0.353, 0.3261, 0.0844], ["O", "2i", 0.3737, 0.6196, 0.314], ["O", "2i", 0.4449, 0.9702, 0.6343], ["O", "2i", 0.4805, 0.6218, 0.6457]], "relaxed_in": "r²SCAN", "starting_structure": "a measured one from the Crystallography Open Database"}, "values": {"band_gap_eV": 4.93, "gap_type": "indirect", "valence_top_at": "near k = (0.4, 0.19, −0.23)", "conduction_bottom_at": "Γ", "least_direct_gap_eV": 5.01, "least_direct_gap_at": "near k = (−0.16, 0.09, 0.05)", "band_gap_with_spin_orbit_eV": 4.39, "least_direct_gap_with_spin_orbit_eV": 4.46}, "ground_state": {"method": "r²SCAN", "program": "dft", "energy_above_hull_meV_per_atom": 0, "band_gap_eV": 4.15, "band_gap_with_spin_orbit_eV": 3.6, "magnetic_order": "none"}, "run_times": {"this_property": ["HSE06 single point with band energies, 2 runs (31 atoms, bands at 4 k-points): 33 s (12 k-points) and 44 s (18 k-points) on 16 vCPUs (AMD EPYC).", "HSE06+SOC single point with band energies (31 atoms, 12 k-points, bands at 4 k-points): 3.3 min on 32 vCPUs (AMD EPYC).", "Together these used 2.1 vCPU-hours."]}}